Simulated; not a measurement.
{"property": "adsorption energy", "adsorbate": "NO", "adsorbate_name": "nitric oxide", "adsorbate_formula": "NO", "surface": "bare CoSi₂(111), ending in a Si–Co–Si trilayer", "series": ["Adsorption of light diatomic gases on bare CoSi₂(111), ending in a Si–Co–Si trilayer, changing the molecule", "Adsorption of NO on bare silicides and aluminides, changing the compound"], "definition": "The energy of the slab with one adsorbate, less those of the relaxed clean slab and the free adsorbate, so that a negative one means binding. It has no zero-point, thermal or spin–orbit term.", "method": "Plane-wave PAW DFT, with a dipole correction and Gaussian smearing of 0.2 eV, extrapolated to none. r²SCAN+rVV10 relaxed the slabs at a cutoff of 570 eV with a shifted 3×3 mesh. rev-vdW-DF2, vdW-DF2 and RPBE each relaxed the lowest structure and its references again, with no search of its own (so a looser form may be lower in it) and with the slab scaled to its own lattice, at 510 eV (570 for vdW-DF2). The free adsorbate is in a box, at Γ with 0.01 eV of smearing. The DFT code's cutoffs are the middle of a smooth edge, and its single points have its search for lower electronic states. The slab's runs have no spin, and that with the adsorbate was tested for a magnetic state.", "slab": "The slab was cut from the bulk crystal, with 3 Si–Co–Si trilayers. The lowest is held at the bulk's places. Its cell has 54 Si and 27 Co, and one adsorbate on one side, which is 0.91 per nm².", "search": "The learned potential PET-MAD with D3 and another learned potential proposed poses from 208 starts and 24 further moves. DFT took a few steps in 10 trials, and went on to relax 4. The search was for the whole molecule, and didn't look for its reactions, whose products may lie much lower. Starts were put in contact, so a barrier may lie between the gas and a structure here.", "known_errors": "This sort of face wasn't checked against measurements. On others r²SCAN+rVV10 mostly bound small adsorbates too strongly, with mean errors of 23% for atoms, radicals and CO on bare metals, 31% for other molecules there and 41% on bare conducting compounds. Against the RPA on its own structures, on Cu, Ru, Mo and TiN, r²SCAN+rVV10 bound molecules more strongly by 0.42 eV on average (44%, in 38 cases), and atoms and radicals by 0.45 eV (12%, in 17). rev-vdW-DF2 did so by 21% and 13%. In 70 random cases, two searches that were at least as thorough as this one differed by over 0.05 eV in five (by up to 1.2 eV, or about 50%), and in a sixth only one of them found a minimum with the molecule whole. So a lower structure is missed in a few per cent or more. In 25 cases, 1.3 to 2 times the area moved the energy by 0.02 eV on average (1%), and 0.19 at most. On ten metallic faces two more held layers moved CO's and O's energies by 0.06 eV on average (2%), and by 0.13 at most.", "adsorption_energy_eV": {"r²SCAN+rVV10": -2.14, "rev-vdW-DF2": -2.06, "vdW-DF2": null, "RPBE": -1.29}, "why_null": {"vdW-DF2": "It didn't keep this form in that functional. It is split into N (bonded to the surface's Co and Si) and O (bonded to the surface's Si). Within the adsorbate 1 N–O bond opened."}, "agreement": "The 3 functionals agree on the sign. They span 0.85 eV, or 40% of r²SCAN+rVV10's value.", "log10_of_the_desorption_rate_per_s": {"about": "Only an estimate, which takes the binding energy for the barrier. Its prefactor of 1e15 per second is assumed, and could be off by two or three powers of ten. Each 0.1 eV of error in the energy is about another, and r²SCAN+rVV10 mostly binds too strongly, so the true rate is probably higher, and may lie outside the range. A reaction may come first.", "150 °C": {"r²SCAN+rVV10": -10, "range_over_the_functionals": [-10, 0]}, "300 °C": {"r²SCAN+rVV10": -4, "range_over_the_functionals": [-4, 4]}}, "in_r²SCAN+rVV10": {"geometry": {"about": "A bond here is a distance within 0.4 Å of the sum of two covalent radii, or 0.3 Å with H.", "binding": "Its N is bonded to 1 Co and 2 Si of the surface; its O is bonded to 1 Si of the surface.", "bonds_to_the_surface": {"adsorbate N to surface Co": {"ang": [1.93], "bond_index_ICOBI": [0.39]}, "adsorbate O to surface Si": {"ang": [1.75], "bond_index_ICOBI": [0.65]}, "adsorbate N to surface Si": {"ang": [1.91, 1.91], "bond_index_ICOBI": [0.68, 0.68]}}, "height_of_its_lowest_N_over_the_outermost_Si_ang": 0.53, "its_most_changed_bonds_free_and_adsorbed_ang": {"N–O": [[1.146, 1.431]]}, "largest_move_in_the_slab_but_for_H_ang": {"Co": 0.71}, "shortest_distance_to_its_periodic_images_ang": 10.23}, "parts_of_the_energy_eV": {"straining_the_slab": 0.71, "straining_the_adsorbate": 2.25, "joining_the_two_in_those_shapes": -5.1}, "rVV10's_term_within_the_whole_eV": -0.19, "bader_charges_e": {"net_on_the_adsorbate's_atoms": -2.06, "at_its_closest_bonds_before_and_after": {"surface Co": [-1.02, -0.74], "adsorbate O": [-0.45, -0.93], "adsorbate N": [0.45, -1.13], "surface Si": [0.41, 1.09]}}, "dipole_of_the_free_adsorbate_debye": 0.18, "work_function_clean_and_covered_eV": [5.33, 5.33], "d_band_centre_of_the_clean_site_from_the_fermi_level_eV": {"Co": -1.28}, "moments_muB": {"free_adsorbate": 1.0, "clean_slab": 0.0, "slab_with_the_adsorbate": 0.0, "of_which_on_the_adsorbate_by_hirshfeld": 0.0}, "vibrations": {"about": "Harmonic and unscaled. The slab is fixed but for atoms bonded to the adsorbate (unless 6.5 or more times as heavy as their partner), so some modes are partly the slab's. The zero-point change is with all of it fixed. The adsorbed list has only modes with over 12% of their kinetic energy on the adsorbate. Modes against the surface are rough, and those under 100 cm⁻¹ aren't listed.", "free_per_cm": [1957], "adsorbed_per_cm": [847, 655, 598, 545, 422, 324, 276, 239, 215, 177], "change_of_zero_point_energy_on_adsorption_eV": 0.07}, "other_relaxed_structures": [{"binding": "Its N is bonded to 1 Co and 2 Si of the surface; its O is bonded to 1 Si of the surface.", "closest_bonds": ["adsorbate N to surface Co, 1.92 Å", "adsorbate O to surface Si, 1.74 Å"], "energy_from_the_same_zero_eV": -2.1}, {"binding": "Its N is bonded to 1 Co of the surface.", "closest_bonds": ["adsorbate N to surface Co, 1.64 Å"], "energy_from_the_same_zero_eV": -1.96}, {"binding": "Its N is bonded to 1 Co and 1 Si of the surface; its O is bonded to 1 Si of the surface.", "closest_bonds": ["adsorbate N to surface Co, 1.82 Å", "adsorbate N to surface Si, 1.83 Å"], "energy_from_the_same_zero_eV": -1.87}], "structure": {"about": "In Å, from the slab's nearest atom, with z along the outward normal.", "cell_ang": [[11.259, 0.0, 0.0], [-5.629, 9.75, 0.0], [0.0, 0.0, 25.0]], "adsorbate": ["N -2.12 1.22 0.54", "O -1.05 0.60 1.26"], "nearest_atoms_of_the_slab": ["Si 0.00 0.00 0.00", "Si -3.58 0.14 -0.04", "Si -1.92 3.03 -0.04", "Co -1.70 0.98 -1.33", "Si -3.77 2.18 -1.61", "Si -1.87 -1.25 -1.41", "Si 0.15 2.24 -1.41", "Co 0.02 -2.17 -0.66", "Co 1.89 1.07 -0.66", "Co -5.54 1.08 -0.69", "Co -3.71 4.26 -0.69", "Co -3.75 -2.10 -0.57", "Co -0.06 4.30 -0.57"]}}, "as_the_other_functionals_relaxed_it": {"rev-vdW-DF2": {"lattice_longer_by_percent": 0.8, "bond_from_its_N_to_Co_ang": 1.94}, "RPBE": {"lattice_longer_by_percent": 1.6, "bond_from_its_N_to_Co_ang": 1.97}}, "orbital_levels_from_the_vacuum_eV": {"about": "An empty level within 1.2 eV of the vacuum is left out.", "r²SCAN+rVV10": {"free_adsorbate": {"highest_filled": -4.91, "lowest_empty": -3.91}}}, "runs_below": "They are those on the slab with its adsorbate, and any that ran out of memory. The references' had like inputs, and are left out with their warnings. The first steps were stopped after six on purpose, which the DFT code can call a failure.", "run_times": ["relaxations with a learned potential, and not DFT (83 atoms): 14 s on one shared H100.", "search for poses with the learned potential PET-MAD-S 1.6.0 and D3 (83 atoms): 792 s on 16 vCPUs (AMD EPYC).", "run in the DFT code that needed more memory, 6 runs: 115 to 574 s each on 8 vCPUs (AMD EPYC, Intel Xeon).", "r²SCAN+rVV10 first steps from several poses in the DFT code, 3 runs (83 atoms): 1,754 to 2,726 s each on 16 vCPUs (Intel Xeon).", "r²SCAN+rVV10 relaxation, 3 runs (83 atoms): 107 to 309 s each on 16 vCPUs (AMD EPYC, Intel Xeon).", "r²SCAN+rVV10 forces at displaced structures, for vibrations, in the DFT code (83 atoms): 10,296 s on 8 vCPUs (Intel Xeon).", "r²SCAN+rVV10 single point (83 atoms): 807 s on 16 vCPUs (Intel Xeon).", "r²SCAN+rVV10 single point, 3 runs (83 atoms): 189 to 375 s each on 8 vCPUs (AMD EPYC, Intel Xeon).", "rev-vdW-DF2 relaxation (83 atoms): 116 s on 8 vCPUs (AMD EPYC).", "rev-vdW-DF2 single point (83 atoms): 72 s on 8 vCPUs (AMD EPYC).", "vdW-DF2 relaxation (83 atoms): 703 s on 8 vCPUs (Intel Xeon).", "vdW-DF2 single point (83 atoms): 183 s on 8 vCPUs (Intel Xeon).", "RPBE relaxation (83 atoms): 365 s on 8 vCPUs (Intel Xeon).", "RPBE single point (83 atoms): 118 s on 8 vCPUs (AMD EPYC)."]}